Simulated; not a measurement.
{"formula": "La2ZnGa", "space_group": "Fm-3m", "property": "optical response and colour of a metal", "method": {"name": "r²SCAN", "program": "dft", "known_error": "In our tests on 21 metals, its reflectance near 633 nm missed the measured one by 4 percentage points in the median, but by 19 to 28 in copper, TiN and AuAl₂, and in an earlier test by 38 in VN."}, "notes": ["The spectrum is that of independent particles, without local fields or spin–orbit coupling. The free electrons' damping isn't calculated, but taken as 0.1 eV. The transitions between bands are smeared by 0.1 eV, and their lifetimes, which would smooth peaks and dips, are left out.", "A reflectance is a flat surface's at normal incidence, and the colour is that of its mirror reflection in daylight. They and ε are means over polarisations. The film is free-standing and has that mean ε, and the sunlight is AM1.5G. The sphere is far smaller than the wavelength, and a value for a range is a mean over photon energy. The dip is the lowest clear local minimum from 390 to 750 nm, and its place is only rough.", "r²SCAN misplaces the f levels of La, so the transitions from or to them are unreliable.", "The lowest plasmon is taken as the first energy at which ε₁ rises through zero with an ε₂ under 2, or under 5 if that zero is sharp. The strongest peak of energy loss can lie far higher. Over 8 eV ε₁ often grazes zero, so the plasmon can be many eV wide, and another zero could have counted. Its energy hasn't been tested against measurement."], "structure": {"cell": {"a": 7.533}, "sites": [["La", "8c", 0.25, 0.25, 0.25], ["Zn", "4a", 0, 0, 0], ["Ga", "4b", 0.5, 0.5, 0.5]], "relaxed_in": "r²SCAN", "starting_structure": "a calculated one from the Alexandria database"}, "values": {"unscreened_plasma_energy_of_free_electrons_eV": 3.28, "lowest_plasmon_eV": 12.1, "interband_onset_eV": null, "reflectance_percent": {"450 nm": 62, "550 nm": 62, "633 nm": 59, "650 nm": 60}, "permittivity_at_633_nm": {"ε1": -3.4, "ε2": 24}, "dip_in_reflectance": {"wavelength_nm": 580, "reflectance_percent": 59}, "interband_ε2": {"0.5 eV": 54, "0.75 eV": 38, "1 eV": 39, "1.25 eV": 41, "1.5 eV": 34, "2 eV": 24, "3 eV": 10, "5 eV": 6.9}, "plasmonic_quality_−ε1/ε2_at_633_nm": 0.14, "colour_CIELAB": {"L*": 83, "a*": -4, "b*": 0, "C*": 4}, "sunlight_absorbed_by_an_opaque_piece_percent": 38, "daylight_through_a_10_nm_film_percent": 18, "absorption_of_a_small_sphere_in_water_um2_per_um3": {"400 to 700 nm": 16, "700 to 1350 nm": 4.0}, "mean_interband_ε2_from_800_to_2500_nm": 42}, "ground_state": {"method": "r²SCAN", "program": "dft", "energy_above_hull_meV_per_atom": 25, "magnetic_order": "none"}, "notes_on_the_results": {"notes": ["The mean ε₁ first rises through zero at 0.37 eV, but with an ε₂ of 30 that is too damped to count as a plasmon. The lowest zero that is sharp, or has little loss, is the plasmon at 12.10 eV.", "Up to 8 eV, the mean ε₂ of the transitions between bands has local peaks of 60 at 0.6 eV and 7.3 at 4.9 eV. It is already over 1 at 0.3 eV, the lowest energy that is looked at, so no onset is given. A clear window, in which it stays under 1 just above the plasmon, is looked for only where the plasmon lies under 5 eV.", "Between 0.5 and 5 eV, a small sphere of it in water absorbs with its most prominent peak at 4.12 eV, where its cross-section for each volume is 79 μm² per μm³ and ε is −2.4 + 5.4i. The sphere's plasmon needs ε₁ near −3.5 and a small ε₂."]}, "run_times": {"this_property": ["r²SCAN single point with independent-particle optics (4 atoms, 8×8×8 k-mesh, 79 bands, k·p interpolation between the k-points): 21 s on 4 vCPUs (AMD EPYC)."]}}